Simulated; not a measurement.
{"series": "Ru(C6H6)(chd)* → Ru(cyclo[CCHCHCHCHCH])(chd)* + H* (chd is 1,3-cyclohexadiene, C6H8) (C6H6 is benzene, C6H6), on the clean faces of conductors", "what_changes": "the face", "about": "These values are gathered from the members' own records, and the series may have further members that aren't given here. A pair of members is compared in the methods that have both. The methods disagree on it if two put it in opposite orders, each by more than any stated margin, and it's otherwise too close to tell if one is within that margin. Signs are counted likewise. A percentage is null where the mean size is within the margin. Agreement between methods doesn't show that they're right.", "quantities": [{"quantity": "the reaction's energy, in eV", "methods_and_checks": ["Plane-wave PAW DFT. rev-vdW-DF2 made the structures and vibrations, from starts that learned potentials proposed, and r²SCAN+rVV10, optB88-vdW and RPBE are single points on those structures. optB88-vdW is close kin to rev-vdW-DF2, so their agreement shows little, and RPBE has no dispersion, so it binds large fragments too weakly. A star marks what is adsorbed. Each fragment is alone in its cell on a clean face, where a film that grows is crowded and rough. Energies are electronic, with no zero-point energy unless they say so. Against 9 binding energies of H, O and small molecules on Ru, Rh and Ir, derived from measurements, the mean absolute error was 0.33 eV (29% of the mean size) in rev-vdW-DF2, 0.49 (43%) in r²SCAN+rVV10, 0.33 (29%) in optB88-vdW and 0.29 (25%) in RPBE. In rev-vdW-DF2, all of them were too strong. RPBE's error is mostly that of NH₃ and two alkanes, which it binds too weakly or not at all. In rev-vdW-DF2, 7 differences between them of over 0.2 eV (0.61 on average) were 25% off, and 100% had the right sign. So rev-vdW-DF2 missed our pass mark (0.2 eV and 25%, with differences under 50% off and 85% right in sign). Trends between faces are barely tested. No measured case had a halogen, a precursor or a large ligand, or was on Mo or a compound. In all 26 whole reactions that were checked against tabulated enthalpies (of metal halides, carbonyls and RuO₄), all four methods put the way from the gaseous precursor to the film too far uphill, by a mean 1.6 to 1.9 eV a molecule (47% to 57% of the mean size). Their spread doesn't show this error, and how it's shared among the steps is unknown."], "members": [{"member": "CsCl-type RuSi(110)", "note": "Ru(C6H6)(chd)* is taken as it lands from the gas, with no full bond from its Ru to the slab. A form with one may be much lower, and may be the one in which it lands on another face.", "rev-vdW-DF2": -1.32, "r²SCAN+rVV10": -1.39, "optB88-vdW": -1.26, "RPBE": -0.32}, {"member": "Ru(0001)", "note": "Ru(C6H6)(chd)* is taken as it lands from the gas, with no full bond from its Ru to the slab. A form with one may be much lower, and may be the one in which it lands on another face. Ru(cyclo[CCHCHCHCHCH])(chd)* has a ring that lies on the slab, and holds its Ru by only one carbon, so it's well on the way to splitting.", "rev-vdW-DF2": -2.48, "r²SCAN+rVV10": -2.58, "optB88-vdW": -2.43, "RPBE": -1.74}, {"member": "Ru(10-11)", "note": "Ru(C6H6)(chd)* is taken as it lands from the gas, with no full bond from its Ru to the slab. A form with one may be much lower, and may be the one in which it lands on another face. Ru(cyclo[CCHCHCHCHCH])(chd)* has a ring that lies on the slab, and holds its Ru by only one carbon, so it's well on the way to splitting.", "rev-vdW-DF2": -3.16, "r²SCAN+rVV10": -3.43, "optB88-vdW": -3.02, "RPBE": -2.12}, {"member": "Ru(10-15)", "note": "Ru(C6H6)(chd)* has a ring that lies on the slab, and holds its Ru by only one carbon, so it's well on the way to splitting. Ru(cyclo[CCHCHCHCHCH])(chd)* has a ring that lies on the slab, and holds its Ru by only one carbon, so it's well on the way to splitting.", "rev-vdW-DF2": -1.94, "r²SCAN+rVV10": -2.05, "optB88-vdW": -1.95, "RPBE": -1.9}, {"member": "RuAl(100)", "note": "Ru(C6H6)(chd)* is taken as it lands from the gas, with no full bond from its Ru to the slab. A form with one may be much lower, and may be the one in which it lands on another face.", "rev-vdW-DF2": -2.05, "r²SCAN+rVV10": -1.82, "optB88-vdW": -2.16, "RPBE": -1.28}, {"member": "RuAl(110)", "note": "Ru(C6H6)(chd)* is taken as it lands from the gas, with no full bond from its Ru to the slab. A form with one may be much lower, and may be the one in which it lands on another face. Ru(cyclo[CCHCHCHCHCH])(chd)* has a ring that lies on the slab, and holds its Ru by only one carbon, so it's well on the way to splitting.", "rev-vdW-DF2": -2.45, "r²SCAN+rVV10": -2.77, "optB88-vdW": -2.34, "RPBE": -1.54}], "agreement": {"margin": 0.05, "all methods but RPBE": {"on_each_member's_sign": {"agree": 6, "disagree": 0}, "on_each_pair's_order": {"agree": 13, "disagree": 2}}, "all methods": {"on_each_member's_sign": {"agree": 6, "disagree": 0}, "on_each_pair's_order": {"agree": 11, "disagree": 4}}, "r²SCAN+rVV10 against rev-vdW-DF2": {"on_each_member's_sign": {"agree": 6, "disagree": 0}, "on_each_pair's_order": {"agree": 13, "disagree": 1, "too_close_to_tell": 1}, "mean_difference": -0.107, "mean_absolute_difference_as_percent_of_the_mean_size": 8.2, "mean_absolute_difference_in_changes_between_members_as_percent_of_their_mean_size": 29.9}, "optB88-vdW against rev-vdW-DF2": {"on_each_member's_sign": {"agree": 6, "disagree": 0}, "on_each_pair's_order": {"agree": 14, "disagree": 0, "too_close_to_tell": 1}, "mean_difference": 0.04, "mean_absolute_difference_as_percent_of_the_mean_size": 3.6, "mean_absolute_difference_in_changes_between_members_as_percent_of_their_mean_size": 14.4}, "RPBE against rev-vdW-DF2": {"on_each_member's_sign": {"agree": 6, "disagree": 0}, "on_each_pair's_order": {"agree": 11, "disagree": 3, "too_close_to_tell": 1}, "mean_difference": 0.75, "mean_absolute_difference_as_percent_of_the_mean_size": 33.6, "mean_absolute_difference_in_changes_between_members_as_percent_of_their_mean_size": 52.8}}}, {"quantity": "the barrier, as the rise from the reactants to the highest of them, the top and the products, in eV", "methods_and_checks": ["Plane-wave PAW DFT. rev-vdW-DF2 made the structures and vibrations, from starts that learned potentials proposed, and r²SCAN+rVV10, optB88-vdW and RPBE are single points on those structures. optB88-vdW is close kin to rev-vdW-DF2, so their agreement shows little, and RPBE has no dispersion, so it binds large fragments too weakly. A star marks what is adsorbed. Each fragment is alone in its cell on a clean face, where a film that grows is crowded and rough. Energies are electronic, with no zero-point energy unless they say so. Against 15 barriers of small molecules on Ru, Rh, Ir and NiAl, derived from measurements (three are those of functionals that match molecular beams, one of them RPBE), the mean absolute error was 0.41 eV (46% of the mean size) in rev-vdW-DF2, 0.50 (55%) in r²SCAN+rVV10, 0.35 (39%) in optB88-vdW and 0.16 (18%) in RPBE. On average rev-vdW-DF2 put the 7 from the gas 0.56 eV (77%) too low, the 5 splittings on the surface 0.29 eV (31%) too low and the 3 recombinations 0.28 eV (22%) too high. In rev-vdW-DF2, 29 differences between them of over 0.2 eV (0.87 on average) were 58% off, and 86% had the right sign. So rev-vdW-DF2 missed our pass mark (0.2 eV and 25%, with differences under 50% off and 85% right in sign). RPBE met it. Trends between faces are barely tested. No measured case had a halogen, a precursor or a large ligand, or was on Mo or a silicide. In all 26 whole reactions that were checked against tabulated enthalpies (of metal halides, carbonyls and RuO₄), all four methods put the way from the gaseous precursor to the film too far uphill, by a mean 1.6 to 1.9 eV a molecule (47% to 57% of the mean size). Their spread doesn't show this error, and how it's shared among the steps is unknown."], "members": [{"member": "CsCl-type RuSi(110)", "note": "Ru(C6H6)(chd)* is taken as it lands from the gas, with no full bond from its Ru to the slab. A form with one may be much lower, and may be the one in which it lands on another face. ", "rev-vdW-DF2": 0.48, "r²SCAN+rVV10": 0.49, "optB88-vdW": 0.52, "RPBE": 0.73}, {"member": "Ru(0001)", "note": "Ru(C6H6)(chd)* is taken as it lands from the gas, with no full bond from its Ru to the slab. A form with one may be much lower, and may be the one in which it lands on another face. Ru(cyclo[CCHCHCHCHCH])(chd)* has a ring that lies on the slab, and holds its Ru by only one carbon, so it's well on the way to splitting.", "rev-vdW-DF2": 0.69, "r²SCAN+rVV10": 0.74, "optB88-vdW": 0.68, "RPBE": 0.53}, {"member": "Ru(10-11)", "note": "Ru(C6H6)(chd)* is taken as it lands from the gas, with no full bond from its Ru to the slab. A form with one may be much lower, and may be the one in which it lands on another face. Ru(cyclo[CCHCHCHCHCH])(chd)* has a ring that lies on the slab, and holds its Ru by only one carbon, so it's well on the way to splitting.", "rev-vdW-DF2": 0.55, "r²SCAN+rVV10": 0.55, "optB88-vdW": 0.7, "RPBE": 0.9}, {"member": "Ru(10-15)", "note": "Ru(C6H6)(chd)* has a ring that lies on the slab, and holds its Ru by only one carbon, so it's well on the way to splitting. Ru(cyclo[CCHCHCHCHCH])(chd)* has a ring that lies on the slab, and holds its Ru by only one carbon, so it's well on the way to splitting.", "rev-vdW-DF2": 0.24, "r²SCAN+rVV10": 0.24, "optB88-vdW": 0.28, "RPBE": 0.28}, {"member": "RuAl(100)", "note": "Ru(C6H6)(chd)* is taken as it lands from the gas, with no full bond from its Ru to the slab. A form with one may be much lower, and may be the one in which it lands on another face. ", "rev-vdW-DF2": 0.66, "r²SCAN+rVV10": 0.87, "optB88-vdW": 0.67, "RPBE": 1.18}, {"member": "RuAl(110)", "note": "Ru(C6H6)(chd)* is taken as it lands from the gas, with no full bond from its Ru to the slab. A form with one may be much lower, and may be the one in which it lands on another face. Ru(cyclo[CCHCHCHCHCH])(chd)* has a ring that lies on the slab, and holds its Ru by only one carbon, so it's well on the way to splitting.", "rev-vdW-DF2": 0.26, "r²SCAN+rVV10": 0.2, "optB88-vdW": 0.26, "RPBE": 0.43}], "agreement": {"margin": 0.05, "all methods but RPBE": {"on_each_member's_sign": {"agree": 6, "disagree": 0}, "on_each_pair's_order": {"agree": 11, "disagree": 0, "too_close_to_tell": 4}}, "all methods": {"on_each_member's_sign": {"agree": 6, "disagree": 0}, "on_each_pair's_order": {"agree": 10, "disagree": 2, "too_close_to_tell": 3}}, "r²SCAN+rVV10 against rev-vdW-DF2": {"on_each_member's_sign": {"agree": 6, "disagree": 0}, "on_each_pair's_order": {"agree": 13, "disagree": 0, "too_close_to_tell": 2}, "mean_difference": 0.035, "mean_absolute_difference_as_percent_of_the_mean_size": 11.5, "mean_absolute_difference_in_changes_between_members_as_percent_of_their_mean_size": 42.9}, "optB88-vdW against rev-vdW-DF2": {"on_each_member's_sign": {"agree": 6, "disagree": 0}, "on_each_pair's_order": {"agree": 11, "disagree": 0, "too_close_to_tell": 4}, "mean_difference": 0.0383, "mean_absolute_difference_as_percent_of_the_mean_size": 8.7, "mean_absolute_difference_in_changes_between_members_as_percent_of_their_mean_size": 27.0}, "RPBE against rev-vdW-DF2": {"on_each_member's_sign": {"agree": 6, "disagree": 0}, "on_each_pair's_order": {"agree": 11, "disagree": 2, "too_close_to_tell": 2}, "mean_difference": 0.195, "mean_absolute_difference_as_percent_of_the_mean_size": 51.7, "mean_absolute_difference_in_changes_between_members_as_percent_of_their_mean_size": 125.3}}}]}